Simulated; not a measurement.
{"formula": "Ca2GeO4", "space_group": "I4/mmm", "property": "Bader charges", "method": {"name": "r²SCAN, with Bader's analysis of the density", "program": "our DFT code", "known_error": "In our tests on over 100 crystals, our DFT code's and VASP's mean charges of an element differed by 0.01 e in the median, and by about 0.3 e at most, in perchlorates, where our DFT code's match a calculation with all the electrons."}, "notes": ["A Bader charge is not an oxidation state: in a salt it's usually smaller, and in an alloy it also counts how the atoms share the space.", "Our own script averages the atoms' charges, and gives any maximum of the density on a bond between two like atoms of a non-metal or metalloid to those atoms.", "The remaining notes are on the crystal's structure and ground state.", "A real form can lie above another if it is made at high pressure or temperature. DFT can also misrank two forms, as r²SCAN puts rutile above anatase, and hcp Co above bcc.", "The gap in r²SCAN is typically 20 to 30% too narrow, by our tests."], "values": {"mean_charges_e": {"Ca": 1.59, "Ge": 2.57, "O": -1.44}, "mean_basin_volumes_Å3": {"Ca": 11.6, "Ge": 5.7, "O": 13.1}}, "structure": {"cell": {"a": 3.73, "c": 11.706}, "sites": [["Ca", "4e", 0, 0, 0.3543], ["Ge", "2a", 0, 0, 0], ["O", "4c", 0, 0.5, 0], ["O", "4e", 0, 0, 0.1614]], "relaxed_in": "r²SCAN", "starting_structure": "a calculated one from the Materials Project"}, "ground_state": {"method": "r²SCAN", "program": "our DFT code", "energy_above_hull_meV_per_atom": 99, "magnetic_order": "none"}, "notes_on_the_results": {"notes": ["The remaining notes are on the crystal's structure and ground state.", "The crystal lies 99 meV per atom above another structure of this formula, a measured one (COD 2104154) in space group Pnma."]}, "run_times": {"this_property": ["Our DFT code, r²SCAN single point with Bader charges (7 atoms, 512 k-points): 4 s on 4 vCPUs (AMD EPYC)."]}}